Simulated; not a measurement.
{"formula": "Li2PbNpBr8", "space_group": "P-1", "property": "relaxed structure and formation energy", "method": {"name": "r²SCAN+U (U = 1 eV on Np)", "program": "dft", "known_error": "On 18 oxides and halides of Np and Pu in our tests, each left out of the fit of its elements' energies, it missed measured formation enthalpies by 0.04 eV per atom on average, but, partly against estimated enthalpies, it put some halides 0.05 to 0.27 too low."}, "notes": ["A learned potential took the relaxation's first steps, and DFT finished it. No distortion of lower symmetry was looked for, except any that an order of spins or orbitals brings, so the crystal may be unstable against one.", "The values with spin–orbit coupling rest on a further run, with no atom moved and the spins started along c. All the others leave it out. Without spin–orbit coupling, the formation energy of a compound of Pb or Bi is probably too low.", "The hull is built from a list of measured and predicted phases of these elements, in the same method. Most of those were relaxed by a learned potential and then loosely by DFT, which in a few left the potential's cell as it was.", "The energies of the metals with a U, and of O₂, F₂ and Cl₂, each have a shift that is fitted to measured formation enthalpies.", "In our tests on halides, partly against estimated enthalpies, the method favoured trivalent Np too much, by up to 0.25 eV per atom, which bears on the energy above the hull.", "A label such as Br1 counts that element's sites, in the structure's order.", "The formation energy is relative to bcc Li, fcc Pb, Np's fitted energy and solid Br₂.", "Our list of phases has no other structure of this formula, so none was compared.", "The moments on neptunium are the spins alone, without the orbital moment, which opposes the spin and is usually as large or larger. The real moments on neptunium, and their order, may be quite different, or they may vanish.", "Neptunium has no stable isotope, so this crystal is radioactive.", "The formation energy isn't corrected for spin–orbit coupling.", "In our tests on NpO₂ and PuO₂, the gap in r²SCAN+U was 0.9 to 1.4 eV too narrow (against the measured gaps in McCleskey et al., J. Appl. Phys. 113, 013515, 2013).", "r²SCAN+U can choose the wrong magnetic order, or give one to a crystal that really has none."], "caution": "Some of these results are doubtful; see the notes after them.", "values": {"formation_energy_eV_per_atom": -1.505, "energy_above_hull_meV_per_atom": 32, "band_gap_eV": 1.56, "gap_is_direct": false, "least_direct_gap_eV": 1.57, "density_g_per_cm3": 4.56, "volume_Å3_per_atom": 33.27, "magnetic_order": "ferromagnetic", "kind_of_order_is_decided_in_this_method": false, "net_moment_μB_per_formula_unit": 3.0, "band_gap_with_spin_orbit_eV": 1.49, "dimensions_of_bonding": 3, "is_polar": false, "nearest_neighbours_Å": {"Li–Br": 2.5, "Np–Br": 2.74, "Pb–Br": 2.99}, "neighbours": {"Li": "4 Br at 2.50 to 2.66 Å [LiBr₄ tetrahedron, angles 99 to 127°]", "Pb": "6 Br (2 at 2.99, 2 at 3.05 and 2 at 3.10 Å) [PbBr₆ octahedron, angles 79 to 101°]", "Np": "6 Br (2 at 2.74, 2 at 2.77 and 2 at 2.84 Å) [NpBr₆ octahedron]", "Br1": "1 Li at 2.66 Å, 1 Np at 2.84 Å and 1 Pb at 3.10 Å", "Br2": "1 Np at 2.77 Å and 1 Pb at 3.05 Å", "Br3": "1 Li at 2.55 Å and 1 Np at 2.74 Å", "Br4": "2 Li at 2.50 and 2.52 Å (81° apart) and 1 Pb at 2.99 Å"}, "shortest_distances_of_other_pairs_Å": {"Li–Li": 3.25}, "lowest_mixture_of_other_formulas": [{"formula": "Li2NpBr6", "space_group": "P-31c", "share_of_atoms": 0.75, "formation_energy_eV_per_atom": -1.693, "structure_is_by_analogy": true}, {"formula": "PbBr2", "space_group": "C2/c", "share_of_atoms": 0.25, "formation_energy_eV_per_atom": -1.07, "structure_is_from": "our own calculations"}], "energy_above_that_mixture_meV_per_atom": 32}, "structure": {"cell": {"a": 6.911, "b": 7.066, "c": 8.787, "alpha": 72.11, "beta": 89.76, "gamma": 78.44}, "sites": [["Li", "2i", 0.4596, 0.3533, 0.1749], ["Pb", "1a", 0, 0, 0], ["Np", "1b", 0, 0, 0.5], ["Br", "2i", 0.1062, 0.2542, 0.207], ["Br", "2i", 0.1218, 0.2289, 0.6717], ["Br", "2i", 0.3696, 0.7542, 0.5465], ["Br", "2i", 0.4046, 0.7344, 0.0641]], "relaxed_in": "r²SCAN+U (U = 1 eV on Np)", "before_relaxation": {"source": "a calculated one from the Alexandria database", "space_group": "P-1", "cell": {"a": 7.022, "b": 7.255, "c": 8.861, "alpha": 72.39, "beta": 89.79, "gamma": 78.37}, "sites": [["Li", "2i", 0.4603, 0.3521, 0.1739], ["Pb", "1a", 0, 0, 0], ["Np", "1b", 0, 0, 0.5], ["Br", "2i", 0.117, 0.2396, 0.2115], ["Br", "2i", 0.123, 0.2197, 0.673], ["Br", "2i", 0.3603, 0.7515, 0.5521], ["Br", "2i", 0.3952, 0.7274, 0.0639]]}}, "notes_on_the_results": {"notes": ["Another state ties with parallel spins, which are shown by convention.", "The lowest orders that were compared lie within 1 meV per magnetic atom of each other, so in this method the crystal would order only below about 10 K, if at all, unless other pairs of spins couple more strongly.", "Through its 4 Br, Li shares an edge with 1 Li, and corners with 3 Pb and 2 Np. Through its 6 Br, Pb shares edges with 2 Np, and corners with 6 Li. Through its 6 Br, Np shares edges with 2 Pb, and corners with 4 Li.", "The PbBr₂ in the mixture lies 8 meV per atom below a measured form, which is in space group Pnma (COD 9009196).", "The magnetic order is undecided, since the lowest states are too close to rank with confidence.", "The gap depends on the order: in r²SCAN+U and on the same k-points, another state, with opposed spins and no net moment, has a gap that is 0.10 eV wider.", "Occupations of the f shells' natural orbitals, out of 1 for each spin, with U = 1 eV on Np: Np, majority 1.00 × 3, 0.19, 0.17, 0.13, 0.00 and minority 0.11, 0.10, 0.08, 0.03, 0.02 × 2, 0.00. These 5f orbitals are found without spin–orbit coupling, which would mix them, so the real states are combinations of them.", "The electrons with a U may settle in several states, and this is the lowest that a search found in this cell.", "The band gap is indirect, from the zone-boundary point k = (0.5, 0, −0.5) to the zone-boundary point k = (0.5, 0, 0). Both edges of the gap belong to the majority spin. The least direct gap within one spin lies at the zone-boundary point k = (0.5, 0, −0.5). Here k is in the reciprocal axes of the conventional cell."]}, "run_times": {"relaxation_and_ground_state": ["The learned potential PET-OMat, first guess at the structure, which DFT may not use (12 atoms): 7 s on 4 vCPUs (AMD EPYC).", "r²SCAN+U single point, 9 runs (12 atoms): from 30 s (18 k-points, spin-polarised, light settings) to 3.2 min (24 k-points, spin-polarised) on 4 vCPUs (Intel Xeon), summing to 9.4 min.", "r²SCAN+U single point, 11 runs (spin-polarised): from 16 s (24 atoms, 12 k-points, light settings) to 2.1 min (12 atoms, 120 k-points) on 16 vCPUs, summing to 9.5 min.", "r²SCAN+U search for the lowest filling of the orbitals, 2 runs (12 atoms, 8 k-points, spin-polarised, light settings): 41 to 57 s each on 4 vCPUs (Intel Xeon).", "r²SCAN+U relaxation (12 atoms, 24 k-points, spin-polarised, 7 steps): 1.9 min on 16 vCPUs (Intel Xeon).", "r²SCAN+U single point with band energies, 5 runs (12 atoms, spin-polarised): from 21 s (18 k-points, bands at 16 k-points) to 2.0 min (120 k-points, bands at 105 k-points) on 16 vCPUs (Intel Xeon), summing to 6.9 min.", "r²SCAN+U+SOC single point with band energies (12 atoms, 18 k-points, bands at 16 k-points): 2.6 min on 16 vCPUs (Intel Xeon).", "Together these used 6.3 vCPU-hours."]}}